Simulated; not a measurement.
{"material": "amorphous In₉₂Si₈ oxide", "nominal_atomic_percent": {"In": 36.22, "O": 60.63, "Si": 3.15}, "how_its_cells_were_made": "The learned potential PET-MAD-S 1.6 cooled 6 melts of about 100 atoms (starting temperature 3300 to 3600 K) at 73 to 79 K/ps, with its pressure corrected to DFT's, to 45% of their starting temperature, and then to 300 K in a few ps. VASP, in r²SCAN+rVV10 without spin, then relaxed each glass's atoms and volume at 0 K. Springs kept the hot anions from pairing. So fast a quench leaves more disorder than a real glass has, and the composition may really crystallise or unmix.", "cell": "Number 6 of 6. One cell's values scatter about the glass's.", "atoms_in_the_cell": {"In": 36, "O": 62, "Si": 4}, "structure": {"method": "A learned potential's quench, last relaxed in r²SCAN+rVV10 by our DFT code.", "cubic_cell_side_angstrom": 11.053, "positions_angstrom": {"In": [[8.8, 0.91, 5.61], [6.02, 2.62, 4.18], [10.43, 7.48, 5.67], [2.21, 5.37, 6.23], [10.9, 10.43, 2.84], [0.51, 2.28, 0.8], [3.43, 3.48, 1.67], [6.58, 3.95, 0.0], [1.18, 10.65, 6.03], [8.78, 4.22, 6.05], [8.05, 8.99, 3.51], [6.85, 7.7, 0.82], [3.06, 8.99, 0.64], [8.94, 9.9, 7.88], [0.32, 2.56, 7.88], [3.45, 3.63, 8.78], [6.23, 1.56, 7.92], [0.41, 2.54, 4.55], [8.65, 2.08, 2.58], [3.32, 2.54, 5.6], [7.06, 7.8, 6.32], [8.77, 6.8, 8.93], [4.23, 1.03, 10.71], [5.31, 10.53, 5.48], [2.54, 8.56, 4.12], [8.43, 0.53, 10.78], [0.18, 5.2, 3.11], [5.5, 9.5, 9.15], [5.96, 4.86, 7.09], [0.96, 5.3, 11.01], [6.3, 5.46, 2.95], [10.36, 7.97, 0.47], [4.3, 6.22, 10.29], [0.99, 7.77, 8.54], [3.01, 0.47, 2.89], [1.07, 10.7, 9.58]], "O": [[10.81, 6.22, 1.42], [5.34, 4.7, 9.18], [10.49, 3.75, 10.8], [1.93, 9.78, 2.25], [10.27, 0.05, 6.78], [8.05, 2.56, 4.59], [8.77, 8.62, 5.42], [10.05, 0.91, 1.24], [9.77, 8.9, 2.21], [2.89, 4.6, 10.53], [7.21, 3.21, 7.24], [5.06, 8.2, 10.72], [7.02, 3.59, 2.21], [2.75, 6.81, 0.77], [8.23, 5.09, 10.08], [5.35, 6.86, 7.15], [7.5, 7.07, 2.71], [10.4, 3.17, 2.87], [1.91, 6.57, 3.37], [5.14, 1.55, 5.96], [6.2, 8.85, 4.76], [9.79, 10.64, 9.63], [10.03, 5.55, 4.82], [0.79, 6.61, 6.82], [3.2, 7.24, 8.55], [1.84, 4.0, 4.71], [9.04, 0.08, 3.71], [10.15, 2.64, 6.09], [1.68, 1.6, 6.42], [6.22, 4.66, 4.88], [6.86, 9.58, 1.84], [3.94, 2.36, 3.52], [7.2, 1.02, 1.34], [4.66, 10.96, 1.51], [1.5, 9.69, 7.83], [1.45, 4.06, 1.68], [7.31, 0.04, 6.84], [2.49, 1.54, 1.09], [4.3, 1.78, 8.72], [6.42, 0.25, 9.71], [0.58, 9.07, 4.75], [6.12, 0.46, 3.63], [8.46, 7.99, 10.66], [3.97, 4.22, 6.68], [4.0, 7.95, 2.65], [9.72, 3.82, 8.3], [3.37, 10.31, 10.09], [0.98, 1.67, 9.68], [4.92, 2.8, 0.41], [1.64, 4.14, 7.94], [1.05, 8.89, 10.63], [4.12, 5.24, 2.63], [4.53, 9.32, 7.29], [5.88, 5.82, 0.71], [3.18, 7.42, 5.84], [7.27, 8.6, 8.28], [7.95, 5.97, 7.03], [8.15, 2.59, 10.24], [1.06, 0.75, 3.84], [10.89, 6.56, 9.78], [3.29, 10.46, 4.79], [9.98, 8.1, 7.79]], "Si": [[9.2, 3.81, 9.81], [3.99, 7.76, 7.19], [3.2, 6.56, 2.36], [6.18, 11.02, 2.08]]}}, "density": {"method": "The volume that VASP's r²SCAN+rVV10 gave after the learned potential's quench.", "known_error": "It was 4% from the measured density (root mean square) in 45 oxide glasses and dense films.", "g_per_cm3": 6.44}, "thermal_conductivity": {"method": "Calculated by the harmonic theory of Allen and Feldman, in r²SCAN+rVV10 without spin, by our plane-wave PAW DFT code. That relaxed the cell's atoms again at its volume, to 0.003 eV/Å, and found its force constants by perturbation theory, at 500 eV and Γ. They were interpolated to 4×4×4 wavevectors, with the long-ranged forces of the Born charges. A mode's diffusivity sums its couplings to the others by the heat flux, and we gave that sum's delta function a Gaussian's standard deviation of 1 meV, which is four spacings of the lower half of the modes. The modes have Bose–Einstein statistics, and the structure is frozen at every temperature. Anharmonicity, the long free paths of sound waves, any electrons' heat and a film's interfaces are left out.", "known_error": "It usually reads low, and it failed its check on films. For about 55 bulk oxide glasses at room temperature, it gave a median 0.8 of the measured value, and 0.65 to 1.1 for eight in ten. About a quarter of those were measured as diffusivities, which we multiplied by our own heat capacities. For 19 oxide and nitride films the median was 0.8 too, but that range was 0.5 to 1.6, and it predicted the changes between one laboratory's films no better than assuming none. In–Zn and In–Ga–Zn oxides read 0.45 to 0.75, and no oxide of Hf or Zr could be checked. Other temperatures are nearly unchecked, and the cold values can be much lower still, as Si₃N₄'s was at 100 K.", "at_300_k_w_per_m_k": 0.708, "along_x_y_and_z_at_300_k_w_per_m_k": [0.711, 0.728, 0.684], "by_temperature_w_per_m_k": {"100 K": 0.413, "150 K": 0.534, "200 K": 0.616, "250 K": 0.67, "300 K": 0.708, "400 K": 0.753, "500 K": 0.777, "600 K": 0.791}}, "dielectric_response": {"method": "Perturbation theory in r²SCAN+rVV10 by our DFT code, on a shifted 2×2×2 mesh, with the ions' part from the harmonic modes at Γ. One soft mode can dominate that part in a cell.", "known_error": "These weren't themselves checked against measurements. In 356 oxide cells both constants were a median 2% above those of a method in VASP, whose static constant erred by about 25% against measured oxides. That one was 1.6 to 1.8 times too high for five of nine films with much La or Zr, and only 0.4 to 0.6 of the four highest measured constants, those of Nb₂O₅, SrTa₂O₆, LaLuO₃ and a bismuth borate.", "electronic_dielectric_constant": 4.24, "static_dielectric_constant": 16.1, "mean_born_charges_e": {"In": 3.24, "O": -2.09, "Si": 3.2}}, "run_times": ["r²SCAN+rVV10 relaxation, perturbation theory with a field and Allen–Feldman sums in our DFT code (102 atoms): 656 s on 16 vCPUs (AMD EPYC)."]}